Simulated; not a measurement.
{"formula": "Mn3FeB4", "space_group": "Pm", "property": "phonon-limited electrical resistivity", "method": {"name": "Harmonic phonons and their coupling to each spin's electrons by linear response in PBEsol, without spin–orbit coupling, and then the Boltzmann equation with the spins held in the ground state's order, whose result our own script scales to the converged plasma energies", "program": "dft", "known_error": "It leaves out magnons and disorder of the spins, and in our tests it gave 0.24 to 0.79 times the measured resistivities of seven magnets that are ordered at 300 K, and Fe's current a polarisation of 21%, against 77% measured in a film (arXiv:2412.20531)."}, "notes": ["The mesh of phonons stands for a supercell 11 Å wide.", "The resistivity that is given without an axis is the inverse of the conductivity's mean over directions, any mean free path is a mean too, and each plasma energy a root mean square.", "Magnons and disorder of the spins are left out. They add to the resistivity and mix the two spins' currents, the more so the nearer the ordering temperature is, which isn't calculated here.", "A magnet's phonons are interpolated plainly, with no correction from the mesh for the Fermi surface, which can put λ a fifth or more off.", "These numbers are for spins that are held in order, which can itself make directions differ. If the real crystal orders only below 300 K, or not at all, then at 300 K its current isn't polarised, and any disordered moments may scatter more than the phonons do.", "It's in PBEsol since we don't run r²SCAN's linear response on magnets.", "The remaining notes are on the crystal's structure and ground state.", "r²SCAN puts the magnetic metals Cr, Fe and Co too low in energy beside many of their compounds, so one that has been made can seem unstable, most of all where that element is among its competing phases.", "r²SCAN can give a metal moments that are too large, or that the real one lacks, and can choose the wrong order."], "caution": "Some of these results are doubtful; see the notes after them.", "structure": {"cell": {"a": 4.091, "b": 2.943, "c": 5.496, "beta": 90.03}, "sites": [["Mn", "1a", 0, 0, 0], ["Mn", "1a", 0.2561, 0, 0.4961], ["Mn", "1b", 0.4995, 0.5, 0.848], ["Fe", "1b", 0.7565, 0.5, 0.3484], ["B", "1a", 0.4948, 0, 0.1378], ["B", "1a", 0.7616, 0, 0.6402], ["B", "1b", 0.2639, 0.5, 0.2076], ["B", "1b", 0.9944, 0.5, 0.7077]], "relaxed_in": "r²SCAN", "starting_structure": "a calculated one from the Open Quantum Materials Database"}, "values": {"resistivity_300K_microohm_cm": 41, "principal_resistivity_300K_microohm_cm": [35, 38, 52], "current_weighted_mean_free_path_300K_nm": 4.2, "currents_spin_polarisation_towards_the_majority_percent": -43, "largest_size_of_that_polarisation_along_any_direction_percent": 52, "carriers_by_spin": {"majority": {"plasma_energy_eV": 1.2, "states_at_fermi_level_per_eV_per_atom": 0.14, "electron_phonon_coupling_lambda": 0.19, "transport_electron_phonon_coupling": 0.2}, "minority": {"plasma_energy_eV": 2.8, "states_at_fermi_level_per_eV_per_atom": 0.28, "electron_phonon_coupling_lambda": 0.43, "transport_electron_phonon_coupling": 0.45}}}, "ground_state": {"method": "r²SCAN", "program": "dft", "energy_above_hull_meV_per_atom": 3, "magnetic_order": "ferromagnetic"}, "notes_on_the_results": {"notes": ["The values aren't for the structure given, but for the one to which it relaxes again in PBEsol, where its volume is 3.2% smaller and its cell's proportions change by 3%. The moments within its atoms' spheres are 23% below the ground state's, and its net moment is 6.83 μB per formula unit, against the ground state's 8.23.", "The current is shared between the spins by Ziman's formula, as if only phonons scattered, and no collision flipped a spin. Its polarisation is then −43% in the mean over directions, and runs from −52% to −22% with the direction.", "Any mean free path isn't scaled to the converged plasma energies, and its convergence wasn't checked. With an eighth of the points on the mesh for the Fermi surface, the resistivity differs by up to 2%. For any spin that carries much of the current, the full mesh's density of states is within 3% of the converged one. The phonons' own mesh wasn't refined. At q = (0, 0, 0.5), q = (0, 0.5, 0), q = (0.5, 0, 0), q = (0.5, 0, −0.5), q = (0.5, 0.5, 0) and q = (0.5, 0.5, −0.5) in the reciprocal axes of the cell that is given, where a distortion would double the primitive cell, the phonons are merely interpolated, so an instability there could be missed."]}, "run_times": {"this_property": ["PBEsol single point (8 atoms, 120 k-points, spin-polarised): 9 s on 4 vCPUs (Intel Xeon).", "PBEsol single point (8 atoms, 1,296 k-points, spin-polarised): 20 s on 16 vCPUs (Intel Xeon).", "PBEsol relaxation (8 atoms, 540 k-points, spin-polarised, 6 steps): 14 s on 16 vCPUs (Intel Xeon).", "PBEsol DFPT electron–phonon coupling with its ground state and Boltzmann resistivity (8 atoms, 486 k-points, 18-point q-mesh, 9,216-point fine k- and q-mesh, spin-polarised): 46 min on 60 vCPUs (Intel Xeon).", "Together these used 46 vCPU-hours."]}}